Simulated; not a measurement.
{"formula": "Rb2MoO2F4", "space_group": "Cmc2_1", "property": "effective masses", "method": {"name": "r²SCAN without spin–orbit coupling or phonons, as the bare bands' conductivity masses, averaged over each edge's carriers at 300 K", "program": "The DFT code and BoltzTraP2 26.3.1"}, "notes": ["A carrier's mass is the harmonic mean over directions.", "The distance to the next band is the least at one k-point, among the states within 0.1 eV of the edge.", "A density-of-states mass gives the effective density of states at 300 K, and can lie under the conductivity mass where a band isn't parabolic.", "Values are capped at 50 mₑ. A heavier mass is only rough, and the interpolation's noise can make it far too light.", "Coordinates of k are in the reciprocal axes of the conventional cell.", "The remaining notes are on the crystal's structure and ground state.", "In a wide-gap oxide of Ti, V, Nb, Ta, Mo or W, the gap in r²SCAN is typically 0 to 15% below the measured edge of absorption, by our tests."], "caution": "Some of these results are doubtful; see the notes after them.", "values": {"electron_mass_mₑ": 44, "electron_masses_by_direction_mₑ": {"along c": 36, "along b": 47, "along a": 50}, "electron_density_of_states_mass_mₑ": 30, "effective_density_of_conduction_states_at_300_K_per_cm3": 4.1e+21, "conduction_bottom_at": "zone-boundary point k = (0, 1, 0.5)", "distance_to_the_next_conduction_band_eV": 0.0, "hole_mass_mₑ": 12, "hole_masses_by_direction_mₑ": {"along a": 4.7, "along c": 34, "along b": "over 50"}, "hole_density_of_states_mass_mₑ": 19, "effective_density_of_valence_states_at_300_K_per_cm3": 2.1e+21, "valence_top_at": "zone-boundary point k = (0, 0, 0.5)", "distance_to_the_next_valence_band_eV": 0.0}, "structure": {"cell": {"a": 5.978, "b": 14.144, "c": 7.096}, "sites": [["Rb", "4a", 0, 0.0472, 0], ["Rb", "4a", 0, 0.2743, 0.4922], ["Mo", "4a", 0, 0.3839, 0.9791], ["O", "8b", 0.2243, 0.3801, 0.8273], ["F", "4a", 0, 0.2478, 0.024], ["F", "4a", 0, 0.4832, 0.5207], ["F", "8b", 0.2218, 0.3809, 0.1999]], "relaxed_in": "r²SCAN", "starting_structure": "a calculated one from the Materials Project"}, "ground_state": {"method": "r²SCAN", "program": "dft", "energy_above_hull_meV_per_atom": 0, "magnetic_order": "none"}, "notes_on_the_results": {"notes": ["The conduction band comes within 0.02 eV of its bottom at a point near k = (0, 0.71, 0.31) too.", "Two bands meet at the conduction bottom, to within 5 meV.", "The valence band comes within 0.02 eV of its top at a point near k = (0, 0.71, 0.31) too.", "Holes, whose edge lies at the zone-boundary point k = (0, 0, 0.5): 4.70 mₑ along a, 34.0 along c and 180 along b, with a harmonic mean of 12.1. Their band comes within 0.02 eV of that edge at a point near k = (0, 0.71, 0.31), where the gap counts as direct. Their density-of-states mass, with all bands and valleys, is 19.3 mₑ. Two bands meet at the edge, to within 5 meV."], "on_the_method": {"known_error": "We have no test on bands as narrow as its electrons' and holes', whose masses depend strongly on the functional, and whose real carriers often hop as small polarons."}}, "run_times": {"this_property": ["r²SCAN single point with band energies, 4 runs (18 atoms, 36 k-points): from 34 s (bands at 320 k-points) to 52 s (bands at 193 k-points) on 16 vCPUs (Intel Xeon), summing to 2.7 min.", "r²SCAN single point with band energies (18 atoms, 36 k-points, bands at 2 k-points): 19 s on 4 vCPUs (Intel Xeon).", "BoltzTraP2, band interpolation and Boltzmann transport (18 atoms, 6 bands, 194 irreducible k-points): 5 s on 4 vCPUs (AMD EPYC).", "Together these used 45 vCPU-minutes."]}}